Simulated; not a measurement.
{"formula": "Ge5SeS4", "space_group": "C2/m", "property": "plasma frequency and Fermi velocity", "method": {"name": "r²SCAN", "program": "The DFT code and BoltzTraP2 26.3.1", "known_error": "In our tests on 28 metals, its plasma frequencies missed the measured ones by 13% in the median and were mostly too high, most of all in the magnets Fe and FeSn, at 1.7 and 2.6 times the measured."}, "caution": "Some of these results are doubtful; see the notes after them.", "structure": {"cell": {"a": 12.755, "b": 3.851, "c": 9.456, "beta": 119.45}, "sites": [["Ge", "2a", 0, 0, 0], ["Ge", "4i", 0.2046, 0, 0.8021], ["Ge", "4i", 0.4024, 0, 0.614], ["Se", "2c", 0, 0, 0.5], ["S", "4i", 0.1998, 0, 0.2923], ["S", "4i", 0.4049, 0, 0.105]], "relaxed_in": "r²SCAN", "starting_structure": "a calculated one from the Alexandria database"}, "values": {"plasma_frequency_eV": null, "rms_fermi_velocity_1e5_m_per_s": null, "resistivity_times_mean_free_path_1e-16_ohm_m2": null}, "ground_state": {"method": "r²SCAN", "program": "dft", "energy_above_hull_meV_per_atom": 156, "magnetic_order": "none"}, "notes_on_the_results": {"notes": ["The sums over the Fermi surface are at 300 K, without spin–orbit coupling. The plasma frequency is Drude's, unscreened. All electrons are taken to have one mean free path λ, which isn't calculated. Correlations that make electrons heavier are left out. The figures below failed a check, so they are only a guide, and aren't given as values.", "The plasma frequency is 0.25 eV at 16° from a, 0.24 along b and 0.23 at 16° from the normal to the ab plane, with a root mean square of 0.24. The root-mean-square velocity is 4.79 × 10⁵ m/s.", "The resistivity times λ is 4200 × 10⁻¹⁶ Ω m² at 16° from a, 4400 along b and 5000 at 16° from the normal to the ab plane, with a harmonic mean of 4500. A product of over 999 isn't given as a value, since it is only rough, and the k-mesh's noise can make it far too low.", "With under 0.02 states per eV and atom at the Fermi level the sums are unsure, since the k-meshes may miss or misjudge such small pockets of carriers. The valence and conduction bands overlap by next to nothing, if at all, so the number of carriers depends strongly on the temperature.", "These figures aren't quite converged: between the two densest k-meshes that were used, the lowest, the middle and the highest plasma frequency differ by 0.00, 0.01 and 0.01 eV, and their root mean square by 4%.", "A check of the slopes at some points suggests that the interpolation makes the plasma frequency about 5% too low.", "The remaining notes are on the crystal's structure and ground state.", "The ground state's bands, in r²SCAN, touch or overlap only slightly, and that functional can close a real gap."]}, "run_times": {"this_property": ["r²SCAN single point with band energies, 20 runs (10 atoms, 108 k-points): from 8 s (bands at 111 k-points) to 44 s (bands at 2,097 k-points) on 16 vCPUs (AMD EPYC), summing to 9.0 min.", "BoltzTraP2, band interpolation and Boltzmann transport, 4 runs (10 atoms, 2 bands): from 2 s (111 irreducible k-points) to 15 s (2,093 irreducible k-points) on 4 vCPUs (Intel Xeon), summing to 23 s.", "BoltzTraP2, band interpolation and Boltzmann transport, 2 runs (10 atoms, 2 bands): 2.7 min (5,931 irreducible k-points) and 17 min (16,779 irreducible k-points) on 32 vCPUs.", "Together these used 13 vCPU-hours."]}}